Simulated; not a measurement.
{"formula": "Bi3TeSe6", "space_group": "P2_1/m", "property": "band gap", "method": {"name": "HSE06, without phonons or spin–orbit coupling, but for the values that name the coupling", "program": "dft", "known_error": "In our tests HSE06 closed several narrow gaps, of up to 0.3 eV, and an optical one of 0.75 eV. A zero can also be false where the real crystal has a lower symmetry."}, "notes": ["The calculation keeps the crystal's symmetry, so it could miss a gap that needs orbitals or charges to order, or atoms to pair."], "structure": {"cell": {"a": 12.117, "b": 4.347, "c": 12.189, "beta": 109.12}, "sites": [["Bi", "2e", 0.0499, 0.25, 0.3412], ["Bi", "2e", 0.4275, 0.25, 0.8579], ["Bi", "2e", 0.6512, 0.25, 0.5684], ["Te", "2e", 0.8407, 0.25, 0.0382], ["Se", "2e", 0.0368, 0.25, 0.8843], ["Se", "2e", 0.238, 0.25, 0.2657], ["Se", "2e", 0.4025, 0.25, 0.0775], ["Se", "2e", 0.4287, 0.25, 0.6046], ["Se", "2e", 0.7563, 0.25, 0.2052], ["Se", "2e", 0.8717, 0.25, 0.5081]], "relaxed_in": "r²SCAN+rVV10", "starting_structure": "a calculated one from the Alexandria database"}, "values": {"band_gap_eV": 0.0, "band_gap_with_spin_orbit_eV": 0.0}, "ground_state": {"method": "r²SCAN+rVV10", "program": "dft", "energy_above_hull_meV_per_atom": 69, "band_gap_eV": 0.0, "band_gap_with_spin_orbit_eV": 0.0, "magnetic_order": "none"}, "notes_on_the_results": {"notes": ["When HSE06 is made self-consistent with spin–orbit coupling, there is still no gap.", "The remaining notes are on the crystal's structure and ground state.", "Spin–orbit coupling takes the ground state's density of states at the Fermi level from 0.05 to 0.17 per eV per atom."]}, "run_times": {"this_property": ["HSE06 single point with band energies (20 atoms, 30 k-points, bands at 11 k-points): 8.1 min on 32 vCPUs (AMD EPYC).", "r²SCAN+SOC single point with band energies (20 atoms, 48 k-points, with a search for the band edges over many further k-points): 5 s on one H100 GPU.", "HSE06+SOC single point with band energies (20 atoms, 30 k-points, bands at 2 k-points): 6.3 h on 16 vCPUs (Intel Xeon).", "r²SCAN single point, 2 runs (20 atoms): 12 s (18 k-points) and 86 s (144 k-points) on 4 vCPUs (Intel Xeon 6975P-C).", "r²SCAN single point with band energies (20 atoms, 84 k-points, bands at 148 k-points): 1.8 min on 4 vCPUs (Intel Xeon 6975P-C).", "Together these used 105 vCPU-hours and 5 s of an H100."]}}